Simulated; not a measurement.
{"fragment": "Rh(acac)", "formula": "RhC5H7O2", "abbreviations": {"acac": "acetylacetonate, C5H7O2"}, "face": "RhAl(110)", "about": "Part of a network of reactions for the thermal atomic layer deposition of RhAl on itself. The slab was cut from the crystal at rev-vdW-DF2's lattice (a = 2.990 Å), and is 6.4 Å thick, with its lowest 50% of atoms held and Al and Rh outermost. In rev-vdW-DF2 it had the lowest surface energy of 8 endings of 5 low-index faces that aren't polar, each in its smallest cell, at chemical potentials midway between those of the film's equilibria with its two neighbouring solids. In rev-vdW-DF2's tests of this slab with Cl, CO and an adatom, a finer k-mesh than the energies' moved an energy of adsorption by up to 0.04 eV (2.3%), a wider cell (where the site was the same) by 0.009 eV (0.5%), and more held layers by 0.06 eV (3.7%), where the percentages are of those energies' mean size.", "method": "Plane-wave PAW DFT. rev-vdW-DF2 made the structures and vibrations, from starts that learned potentials proposed, and r²SCAN+rVV10, optB88-vdW and RPBE are single points on those structures. optB88-vdW is close kin to rev-vdW-DF2, so their agreement shows little, and RPBE has no dispersion, so it binds large fragments too weakly. A star marks what is adsorbed. Each fragment is alone in its cell on a clean face, where a film that grows is crowded and rough. Energies are electronic, with no zero-point energy unless they say so. The slab is Al32Rh32, with its lowest 32 atoms held, in a cell of 1.01 nm² by 25 Å, with a dipole correction. Its k-mesh is 2×2 shifted for structures and 3×3 for energies, which are extrapolated from a Gaussian smearing of 0.2 eV. Each energy had a search for lower electronic states. rev-vdW-DF2's also tested for a magnet, and the other methods have spin only where it found one. Free molecules and solids were relaxed in rev-vdW-DF2 too, in cells and meshes of their own, and each method has one cutoff for them and the slab. Atoms count as bonded within 1.22 times the sum of their covalent radii plus 0.1 Å, and hollows of different stacking aren't told apart. Wavenumbers are with the slab held still, so by the reduced mass the stretch of a bond to one of its atoms is too low, by up to about half where that atom is much the lighter.", "search": "The learned potential PET-MAD relaxed 112 starts, which were made by docking it at random sites. It then tried 96 changes to the lowest. Another learned potential relaxed 144 more starts. DFT relaxed 6 of the proposed structures. Its state came from none of those searches' starts, but from a second search or a saddle's descent.", "known_errors": ["Against 9 binding energies of H, O and small molecules on Ru, Rh and Ir, derived from measurements, the mean absolute error was 0.33 eV (29% of the mean size) in rev-vdW-DF2, 0.49 (43%) in r²SCAN+rVV10, 0.33 (29%) in optB88-vdW and 0.29 (25%) in RPBE. In rev-vdW-DF2, all of them were too strong. RPBE's error is mostly that of NH₃ and two alkanes, which it binds too weakly or not at all. In rev-vdW-DF2, 7 differences between them of over 0.2 eV (0.61 on average) were 25% off, and 100% had the right sign. So rev-vdW-DF2 missed our pass mark (0.2 eV and 25%, with differences under 50% off and 85% right in sign). Trends between faces are barely tested. No measured case had a halogen, a precursor or a large ligand, or was on Mo or a compound.", "In all 26 whole reactions that were checked against tabulated enthalpies (of metal halides, carbonyls and RuO₄), all four methods put the way from the gaseous precursor to the film too far uphill, by a mean 1.6 to 1.9 eV a molecule (47% to 57% of the mean size). Their spread doesn't show this error, and how it's shared among the steps is unknown.", "A random 75 early fragments were searched again, about three times as hard and from another seed. In rev-vdW-DF2 that found a state over 0.1 eV lower (3% of a mean formation energy) in 6 of them, by at most 0.8 eV. The larger ones among them had had about 50 to 65 starts on PET-MAD, where later ones have 112."], "formation_energy_eV": {"reaction": "Rh(solid) + 5 CH4(g) + 2 H2O(g) → Rh(acac)* + 8.5 H2(g)", "rev-vdW-DF2": 4.77, "r²SCAN+rVV10": 5.27, "optB88-vdW": 4.47, "RPBE": 6.92, "range": "2.45 eV, 46% of their mean size (0.80 eV without RPBE)", "signs": "agree"}, "in_rev-vdW-DF2": {"bonded": "Rh to 2 Al and 2 Rh; O to 1 Al; O to 1 Al and 1 Rh", "bonds_to_the_slab_Å": {"Rh1–Al(s)": [2.39, 2.44], "Rh1–Rh(s)": [2.69, 3.05], "O7–Al(s)": [1.89], "O15–Al(s)": [1.91], "O15–Rh(s)": [2.21]}, "own_bonds_Å": {"C2–C6": 1.5, "C6–O7": 1.31, "Rh1–C8": 2.25, "C6–C8": 1.41, "Rh1–C10": 2.17, "C8–C10": 1.44, "C10–C11": 1.51, "C10–O15": 1.38}, "bader_charge_e": -2.01, "bader_charges_e": {"Rh1": -0.74, "C2": 0.02, "C6": 0.7, "O7": -1.31, "C8": -0.09, "C10": 0.49, "C11": 0.02, "O15": -1.27}, "work_function_eV": {"clean": 5.05, "with_it": 3.9}, "d_band_centre_of_the_bonded_atoms_when_clean_eV": -1.61, "largest_move_of_a_slab_atom_Å": 0.24, "poses_and_their_eV_above_it_on_the_structures_mesh": [["Rh to 2 Al and 2 Rh; O to 1 Al; O to 1 Al and 1 Rh", 0.0], ["Rh to 2 Al and 2 Rh; C to 1 Rh; O to 1 Al and 1 Rh", 0.19], ["Rh to 2 Al and 2 Rh; C to 1 Rh (×2); O to 1 Al and 1 Rh", 0.32], ["Rh to 2 Al and 2 Rh; O to 1 Al and 1 Rh", 0.37], ["Rh to 2 Al and 2 Rh; O to 1 Al", 0.45], ["Rh to 2 Al and 2 Rh", 0.5]], "structure_Å": "Rh1 0.00 0.00 1.75; C2 3.33 1.39 3.62; H3 4.29 1.17 4.10; H4 2.58 1.64 4.39; H5 3.49 2.26 2.96; C6 2.91 0.21 2.79; O7 3.73 -0.07 1.81; C8 1.73 -0.50 3.10; H9 1.28 -0.26 4.07; C10 1.24 -1.66 2.40; C11 0.35 -2.67 3.09; H12 0.97 -3.34 3.71; H13 -0.18 -3.28 2.34; H14 -0.40 -2.18 3.73; O15 2.09 -2.21 1.46; Al(s) 0.61 1.47 -0.04; Al(s) -1.24 -1.12 -0.02; Rh(s) -1.99 1.35 -0.13; Rh(s) 1.38 -1.06 -0.30; Al(s) 4.03 -1.08 0.24; Al(s) 2.32 -3.53 0.11"}, "run_times": ["a search for a fragment's poses with the learned potential PET-MAD (79 atoms): 787 s on 16 vCPUs (Intel Xeon).", "relaxations with a learned potential, and not DFT (79 atoms): 28 s on one shared H100.", "rev-vdW-DF2 relaxation of a slab, 7 runs (64 to 79 atoms): 21 to 228 s each on 16 vCPUs (AMD EPYC, Intel Xeon).", "rev-vdW-DF2 single point on a slab, with a search for lower electronic states, 3 runs (64 to 79 atoms): 12 to 209 s each on 16 vCPUs (AMD EPYC).", "r²SCAN+rVV10 single point on a slab, with a search for lower electronic states, 2 runs (64 to 79 atoms): 72 to 111 s each on 16 vCPUs (AMD EPYC).", "optB88-vdW single point on a slab, with a search for lower electronic states, 2 runs (64 to 79 atoms): 21 to 85 s each on 16 vCPUs (AMD EPYC, Intel Xeon).", "RPBE single point on a slab, with a search for lower electronic states, 2 runs (64 to 79 atoms): 18 to 31 s each on 16 vCPUs (AMD EPYC).", "rev-vdW-DF2 force constants of an adsorbate by finite differences in the DFT code, 3 runs (79 atoms): 327 to 476 s each on 16 vCPUs (AMD EPYC, Intel Xeon)."]}